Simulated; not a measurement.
{"formula": "In2Ge2O7", "space_group": "Fd-3m", "property": "point defect", "of": {"defect": "Ge on In's site"}, "method": {"name": "r²SCAN supercell at one k-point, searched from several starting structures in PBEsol, corrected for its size, and set against HSE06's band edges", "program": "VASP 6.6.1, with our DFT code for the band edges and the permittivity, and pydefect 0.10.1 for the correction", "known_error": "This sort of defect wasn't checked systematically, but donors' levels deeper than 0.1 eV were 0.4 eV from measured ones on average, and anion vacancies' 0.6 eV; formation energies were 0.5 eV off for Schottky and Frenkel pairs, nearly all in halides, and a like calculation of neutral oxygen vacancies was 0.8 eV off."}, "notes": ["Charges from +1 to −1 were calculated, in a supercell of 88 atoms whose images lie 9.7 Å apart. There, at one mean-value k-point, away from Γ, VASP relaxed twelve defect structures with PBEsol, and then, with r²SCAN, the best at each charge that the defect held. A relaxation stops, often at its first step in the second functional, once it is predicted to gain under 4 meV more in the first or 8 meV in the second, and that gain is counted. One that runs out of steps may have up to 50 meV left. The size correction (after Kumagai and Oba) uses a static permittivity of 19.8.", "The remaining notes are on the crystal's structure and ground state.", "The gap of an oxide of Zn, Cd, In or tetravalent Sn in r²SCAN is often half the real one."], "caution": "Some of these results are doubtful; see the notes after them.", "structure": {"origin_choice": 2, "cell": {"a": 9.738}, "sites": [["In", "16c", 0, 0, 0], ["Ge", "16d", 0.5, 0.5, 0.5], ["O", "8a", 0.125, 0.125, 0.125], ["O", "48f", 0.4214, 0.125, 0.125]], "relaxed_in": "r²SCAN", "starting_structure": "a calculated one from the Materials Project"}, "values": {"host_band_gap_eV": 3.09, "stable_charges": [1, 0], "further_charges_may_be_stable": true, "transition_levels": [{"charges": "+1/0", "above_valence_band_eV": null, "below_conduction_band_eV": null}], "formation_energy_with_fermi_level_at_valence_band_top_eV": {"+1": -1.17, "0": null, "-1": 4.81}, "formation_energy_with_fermi_level_in_mid_gap_eV": 0.38, "growth_for_these_energies": {"favours_the_defect": "most", "chemical_potentials_from_elements_at_0_K_eV": {"Ge": 0.0, "In": -0.58}, "in_equilibrium_with": ["elemental Ge", "solid GeO₂ from the Materials Project"]}, "opposite_growth": {"chemical_potentials_from_elements_at_0_K_eV": {"Ge": -3.3, "In": -2.98}, "in_equilibrium_with": ["O₂ gas at 1000 K and 1 bar", "solid In₂O₃ from the Materials Project"], "adds_to_formation_energy_eV": 0.91}, "unpaired_electrons": {"+1": 0, "0": 1}}, "ground_state": {"method": "r²SCAN", "program": "our DFT code", "energy_above_hull_meV_per_atom": 0, "magnetic_order": "none"}, "notes_on_the_results": {"notes": ["Aligned by the mean electrostatic potential, HSE06's valence-band top lies 0.80 eV below r²SCAN's, and its conduction-band bottom 0.21 eV above r²SCAN's, whose gap is 2.07 eV with the supercell's settings. Unless it is said below, a deep level stays put while those edges move, so its depth changes by that edge's shift.", "It isn't known whether the defect can turn negative.", "At a charge of +1, it has 5 O at 1.86 to 1.92 Å, where In had 8 O at 2.11 to 2.40 Å (of which 3 O are now 2.93 to 3.22 Å away), and lies 0.7 Å off the site. At a charge of 0 the defect has the localised electron. 38% of its orbital is on one Ge, with 36% in all on four O nearby. The Ge's 5 bonds to O, of 1.86 to 1.92 Å, lengthen by between 0.08 and 0.19 Å.", "At a charge of −1 it or the atoms near it can rearrange, but the best such structure that was found misses being stable by 0.23 eV where it comes nearest: it has 8 O at 2.19 to 2.54 Å, where In had 8 O at 2.11 to 2.40 Å.", "The following capture's numbers are only for information, and aren't settled, since the energy of one of its two charges isn't. At a charge of 0 the defect can capture a hole from the valence-band top, which frees 2.66 eV. The atoms then move, by 2.7 amu^½ Å in mass-weighted distance, and give 1.35 eV to phonons, so the emission peaks at 1.31 eV. Of that relaxation, 0.32 eV is the correction for the cell's size, mostly for the ions' polarisation beyond it. The motion and its forces are only those within the cell. By the forces that set off that motion, the phonons' mean energy is 55 meV, and so the Huang–Rhys factor is 25. That makes the band 0.64 eV wide at half its height in the cold, and 0.72 eV at 300 K. The two states' parabolas cross 0.32 eV up, which is the classical barrier to capture without light. Any error in HSE06's gap passes into these energies.", "At a charge of 0 the electron is loosely trapped. In our tests such ones came out up to 1.1 eV deeper than in HSE06, so that charge's energy and levels aren't settled.", "These numbers aren't settled, and are only for information. With the Fermi level at the valence-band top, the formation energy came out at 1.49 eV at a charge of 0. A localised carrier's energy is from an orbital of the distorted cell without it, and moves with its band edge from r²SCAN to HSE06. Counted from the valence-band top, the runs put the level (+1/0) at 2.66 eV.", "O₂ is taken as no richer than at 1000 K and 1 bar, and all else is at 0 K. With the Fermi level less than 1.17 eV above the valence-band top its energy is below zero, so it would form until it had pushed the Fermi level back.", "Only the nearest neighbours are listed, so longer bonds may be left out. HSE06 often makes so wide a gap too narrow, by a few tenths of an eV or, in the widest, by over 2 eV, so levels may lie further from one edge or both than is given, and one just inside the true gap may be missed. The edges' error also passes into the formation energies of charged states, and of those with a shallow or localised carrier."]}, "run_times": {"this_property": ["Our DFT code, r²SCAN single point (22 atoms, 4×4×4 k-mesh): 5 s on 4 vCPUs (AMD EPYC 9R45).", "Our DFT code, HSE06 single point with band energies (22 atoms, 4×4×4 k-mesh, bands at 1 k-point): 37 s on 16 vCPUs (AMD EPYC).", "Our DFT code, r²SCAN single point with band energies (22 atoms, 5×5×5 k-mesh, bands at 4 k-points): 7 s on 4 vCPUs (AMD EPYC 9R45).", "Our DFT code, r²SCAN DFPT Γ-point phonons, permittivity and Born charges with their ground state (22 atoms, 4×4×4 k-mesh, further k-points of its own for the field's response): 2.2 min on 4 vCPUs (Intel Xeon).", "pydefect, finite-size charge corrections, 20 runs: 2 to 5 s each on 4 vCPUs (AMD EPYC), summing to 62 s.", "Its runs, timed or not, include those on the perfect crystal, and any on an element, but not those behind its hull of competing phases."]}}